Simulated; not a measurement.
{"formula": "Li2SrGeS4", "space_group": "I-42m", "property": "point defect", "of": {"defect": "Li vacancy"}, "method": {"name": "DD-RSH-CAM supercell at one k-point, with the atoms held where r²SCAN left them after a search in PBEsol, and corrected for its size", "program": "VASP 6.6.1, with our DFT code for the band gap and the permittivities, and pydefect 0.10.1 for the correction"}, "notes": ["Charges from +3 to −1 were calculated, in a supercell of 48 atoms whose images lie 10.2 Å apart. There, at one mean-value k-point, away from Γ, VASP relaxed 14 defect structures with PBEsol, and then, with r²SCAN, the best at each charge that the defect held. A relaxation stops, often at its first step in the second functional, once it is predicted to gain under 4 meV more in the first or 8 meV in the second, and that gain is counted. One that runs out of steps may have up to 50 meV left. The size correction (after Kumagai and Oba) uses a static permittivity of 8.7 to 9.9 by axis.", "Only the nearest neighbours are listed, so longer bonds may be left out.", "The remaining notes are on the crystal's structure and ground state.", "The gap in r²SCAN is typically 20 to 30% too narrow, by our tests."], "caution": "Some of these results are doubtful; see the notes after them.", "structure": {"cell": {"a": 6.56, "c": 7.822}, "sites": [["Li", "4d", 0, 0.5, 0.25], ["Sr", "2a", 0, 0, 0], ["Ge", "2b", 0, 0, 0.5], ["S", "8i", 0.1959, 0.1959, 0.3379]], "relaxed_in": "r²SCAN", "starting_structure": "a measured one from the Crystallography Open Database"}, "values": {"host_band_gap_eV": 4.13, "stable_charges": [3, 1, -1], "further_charges_may_be_stable": true, "transition_levels": [{"charges": "+3/+1", "above_valence_band_eV": 0.46, "below_conduction_band_eV": 3.67}, {"charges": "+1/-1", "above_valence_band_eV": 0.94, "below_conduction_band_eV": 3.19}]}, "ground_state": {"method": "r²SCAN", "program": "our DFT code", "energy_above_hull_meV_per_atom": 0, "magnetic_order": "none"}, "notes_on_the_results": {"notes": ["VASP then ran DD-RSH-CAM on six of the defect's structures and on the perfect cell, with the atoms held. Those are the states that were stable in r²SCAN or might become so, and the hybrid hasn't tested any other charge. The valence-band top is the perfect cell's highest level, moved by r²SCAN's step from its k-point to the true top, and the gap of 4.1 eV is DD-RSH-CAM's by our DFT code. DD-RSH-CAM's share of exact exchange falls from 100% at short range to 22% at long range, which is the inverse of the crystal's electronic permittivity, and is half way between at 0.4 Å.", "As the Fermi level rises through the gap, the defect's charge goes from +3 to +1, then −1. (+3/+1) lies 0.46 eV above the valence-band top and 3.67 eV below the conduction-band bottom. It takes more than one electron at once (negative U), and there the charge +2 lies 0.38 eV higher. (+1/−1) lies 0.94 eV above the valence-band top and 3.19 eV below the conduction-band bottom. It takes more than one electron at once (negative U), and there the charge 0 lies 0.22 eV higher.", "Counting from the valence-band top, the study from r²SCAN's energies, in HSE06's gap of 3.2 eV, has (+1/0) unsettled at 0.19 eV; (0/−1) at 0.68 eV. That puts (0/−1) 2.57 eV below HSE06's conduction-band bottom. That study's energy at a charge of 0 isn't plain r²SCAN's, whose self-interaction tends to spread a carrier. The trapped hole's energy is taken from its orbital, as calculated in the same structure without that carrier.", "At a charge of −1, its 4 nearest S (at first 2.47 Å away) move about 0.05 Å outwards. At a charge of +1, one S atom nearby moves 1.4 Å towards the site, and then has 1 S at 2.12 Å and 1 Ge at 2.39 Å. At a charge of +3, one S atom nearby moves 1.4 Å towards the site, and then has 1 S at 2.12 Å and 1 Ge at 2.35 Å, while one other S atom moves 1.4 Å, and 4 atoms have between them formed 2 S–S bonds of 2.12 Å.", "With self-interaction taken out, the study in r²SCAN traps a hole 0.68 eV from the valence-band top, at a charge of 0. Methods can differ by half an eV or more on such a carrier, even on one structure.", "The study in r²SCAN has these doubts, which the hybrid hasn't tested. With the Fermi level at the valence-band top, Ge on Li's site and a distant vacancy of Ge together cost 1.4 eV less, so there this vacancy may turn into such a pair."], "on_the_method": {"known_error": "This sort of defect wasn't checked systematically, but donors' levels deeper than 0.1 eV were 0.4 eV from measured ones on average, and anion vacancies' 0.2 eV."}}, "run_times": {"this_property": ["Our DFT code, r²SCAN DFPT permittivity and Born charges with their ground state (8 atoms, 5×5×5 k-mesh, further k-points of its own for the field's response): 10 s on 16 vCPUs (AMD EPYC).", "Our DFT code, RPA@r²SCAN dielectric matrix at one q-point with its ground state (8 atoms, 4 k-points, 702 empty bands, 150 eV screening cutoff): 6 s on 16 vCPUs (AMD EPYC).", "Our DFT code, DD-RSH-CAM single point (8 atoms, 75 k-points): 14 s on 16 vCPUs (AMD EPYC).", "Our DFT code, DD-RSH-CAM's screened stand-in single point with band energies (8 atoms, 75 k-points, bands at 3 k-points): 24 s on 16 vCPUs (AMD EPYC).", "Our DFT code, r²SCAN single point (8 atoms, 75 k-points): 6 s on 4 vCPUs (Intel Xeon).", "Our DFT code, HSE06 single point with band energies (8 atoms, 75 k-points, bands at 3 k-points): 24 s on 16 vCPUs (AMD EPYC).", "Our DFT code, r²SCAN single point with band energies (8 atoms, 5×5×5 k-mesh, bands at 4 k-points): 5 s on 4 vCPUs (Intel Xeon).", "Our DFT code, r²SCAN DFPT Γ-point phonons, permittivity and Born charges with their ground state (8 atoms, 5×5×5 k-mesh, further k-points of its own for the field's response): 18 s on 16 vCPUs (AMD EPYC).", "pydefect, finite-size charge corrections, 26 runs: 1 to 3 s each on 4 vCPUs (AMD EPYC), summing to 51 s.", "Its runs, timed or not, include those on the perfect crystal, and the semilocal search for the defect's structures."]}}